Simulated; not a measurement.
{"formula": "LaGd2Mg3Ir3", "space_group": "Amm2", "property": "magnetic ground state among collinear orders", "method": {"name": "r²SCAN", "program": "dft", "known_error": "On compounds whose moments are Gd's in our tests, it told rightly whether a magnet has a net moment or is an antiferromagnet in 74 of 88, and gave a net moment to 14 of the 68 antiferromagnets. Its competing phases and elements may have used any of our builds. Put on one zero, their energies agreed within 0.13 meV per atom in nine of ten, but about one magnetic run in fifty ended in another state."}, "notes": ["The moments are spins alone, and a site's is that within a sphere whose radius is about 0.4 of its atom's shortest bond.", "The values with spin–orbit coupling rest on a further run, with no atom moved and the spins started along c. All the others leave it out.", "r²SCAN can choose the wrong magnetic order in a metal."], "caution": "Some of these results are doubtful; see the notes after them.", "values": {"magnetic_order": "antiferromagnetic", "kind_of_order_is_decided_in_this_method": false, "net_moment_μB_per_formula_unit": 0.0, "site_moments_μB": {"Gd": [7.09, -7.09]}, "with_spin_orbit": {"sizes_of_spin_moments_μB": {"Gd": 7.06}}, "without_it_on_the_same_k_points": {"sizes_of_spin_moments_μB": {"Gd": 7.08}}, "list_of_orders": [{"order": "the ground state's order (spins opposed in all of the Gd–Gd pairs at 3.84 Å, all at 4.13 Å and all at 5.20 Å)", "energy_meV_per_magnetic_atom": -2.7}, {"order": "spins opposed in all of the Gd–Gd pairs at 3.84 Å, all at 4.13 Å and none at 5.20 Å", "energy_meV_per_magnetic_atom": -2.5}, {"order": "parallel spins", "energy_meV_per_magnetic_atom": 0}, {"order": "spins opposed in none of the Gd–Gd pairs at 3.84 Å, all at 4.13 Å and none at 5.20 Å", "energy_meV_per_magnetic_atom": 0.9}]}, "structure": {"cell": {"a": 4.13, "b": 12.644, "c": 7.339}, "sites": [["La", "2a", 0, 0, 0], ["Gd", "4d", 0, 0.2057, 0.3791], ["Mg", "2b", 0.5, 0, 0.346], ["Mg", "4e", 0.5, 0.1219, 0.7011], ["Ir", "2a", 0, 0, 0.5774], ["Ir", "4e", 0.5, 0.1698, 0.0821]], "relaxed_in": "r²SCAN", "starting_structure": "a calculated one from the Open Quantum Materials Database"}, "ground_state": {"method": "r²SCAN", "program": "dft", "energy_above_hull_meV_per_atom": 7}, "notes_on_the_results": {"notes": ["By their coarse meshes of k-points, the list's energies can be several meV off.", "The magnetic order is undecided, since the lowest states are too close to rank with confidence. One of them has a net moment of 14.5 μB per formula unit, and the values are for another. Spins are opposed in all of the Gd–Gd pairs at 3.84 Å and in all at 4.13 Å.", "This is the lowest state found from eight collinear starts. The list's distances and energies, per Gd, are from rougher runs with fewer k-points, on the structure relaxed from parallel spins. With the full k-points, and relaxed only where that promised a gain, this state lies 2.6 meV per Gd below parallel spins. Relaxing this order promised next to no gain, so its structure is the one to which the parallel start relaxed. The list leaves out further states, from +3.8 up."]}}